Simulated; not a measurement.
{"formula": "Ta5Ga3", "space_group": "I4/mcm", "property": "plasma frequency and Fermi velocity", "method": {"name": "r²SCAN", "program": "The DFT code and BoltzTraP2 26.3.1", "known_error": "In our tests on 28 metals, its plasma frequencies missed the measured ones by 13% in the median and were mostly too high, most of all in the magnets Fe and FeSn, at 1.7 and 2.6 times the measured."}, "notes": ["BoltzTraP2 interpolated the bands from 520 irreducible k-points. The sums over the Fermi surface are at 300 K, without spin–orbit coupling. The plasma frequency is Drude's, unscreened. All electrons are taken to have one mean free path λ, which isn't calculated. Correlations that make electrons heavier are left out."], "values": {"plasma_frequency_eV": 3.6, "rms_fermi_velocity_1e5_m_per_s": 3.89, "resistivity_times_mean_free_path_1e-16_ohm_m2": 15.7, "lowest_plasma_frequency_eV": 3.16, "highest_plasma_frequency_eV": 3.8, "resistivity_times_mean_free_path_along_best_axis_1e-16_ohm_m2": 13.9, "resistivity_times_mean_free_path_along_worst_axis_1e-16_ohm_m2": 21.0}, "structure": {"cell": {"a": 6.708, "c": 11.825}, "sites": [["Ta", "4c", 0, 0, 0], ["Ta", "16l", 0.1626, 0.6626, 0.1551], ["Ga", "4a", 0, 0, 0.25], ["Ga", "8h", 0.3666, 0.8666, 0]], "relaxed_in": "r²SCAN", "starting_structure": "a calculated one from the Materials Project"}, "ground_state": {"method": "r²SCAN", "program": "dft", "energy_above_hull_meV_per_atom": 18, "magnetic_order": "none"}, "notes_on_the_results": {"notes": ["The plasma frequency is 3.80 eV in the ab plane and 3.16 along c, with a root mean square of 3.60. On their own k-mesh, these sums have 0.54 states per eV and atom at the Fermi level.", "The resistivity times λ is 13.9 × 10⁻¹⁶ Ω m² in the ab plane and 21.0 along c, with a harmonic mean of 15.7."]}, "run_times": {"this_property": ["r²SCAN single point with band energies, 7 runs (16 atoms, 200 k-points): from 10 s (bands at 38 k-points) to 38 s (bands at 520 k-points) on 16 vCPUs (AMD EPYC), summing to 2.7 min.", "BoltzTraP2, band interpolation and Boltzmann transport, 4 runs (16 atoms, 8 bands): from 3 s (38 irreducible k-points) to 6 s (520 irreducible k-points) on 4 vCPUs (AMD EPYC), summing to 18 s.", "Together these used 45 vCPU-minutes."]}}